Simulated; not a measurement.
{"formula": "SrPtIO6", "space_group": "P312", "property": "band gap", "method": {"name": "HSE06, without phonons or spin–orbit coupling", "program": "dft", "known_error": "We have no test on such magnets, and in our tests on 44 magnetic insulators of 3d metals HSE06 missed the measured gap by 0.7 eV on average."}, "notes": ["Whether the gap is direct is judged in the zone of the magnetic cell, which is twice as large as the crystal's primitive cell and folds its bands.", "HSE06 with spin–orbit coupling isn't set up here for magnets.", "Spin–orbit coupling, which is left out, may change this gap.", "The remaining notes are on the crystal's structure and ground state.", "The ground state's two gaps alone don't show whether spin–orbit coupling has inverted the bands.", "r²SCAN can choose the wrong magnetic order, or give one to a crystal that really has none."], "values": {"band_gap_eV": 1.33, "gap_type": "indirect", "least_direct_gap_eV": 1.38, "band_gap_with_spin_orbit_eV": null, "sizes_of_the_largest_moments_within_atomic_spheres_μB": {"O": 0.13}}, "structure": {"cell": {"a": 5.327, "c": 5.399}, "sites": [["Sr", "1a", 0, 0, 0], ["Pt", "1d", "1/3", "2/3", 0.5], ["I", "1f", "2/3", "1/3", 0.5], ["O", "6l", 0.0027, 0.3689, 0.704]], "relaxed_in": "r²SCAN", "starting_structure": "a calculated one from the Alexandria database"}, "ground_state": {"method": "r²SCAN", "program": "dft", "energy_above_hull_meV_per_atom": 106, "band_gap_eV": 0.54, "band_gap_with_spin_orbit_eV": 0.35, "magnetic_order": "antiferromagnetic"}, "notes_on_the_results": {"notes": ["The remaining notes are on the crystal's structure and ground state.", "Each spin is spread over several atoms or lies between them. The spin density's absolute value adds up to 1.09 μB per formula unit, and the moments within atomic spheres, without their signs, to 0.89. The state that counts as parallel spins has a net moment of 1.00 μB per formula unit."]}, "run_times": {"this_property": ["HSE06 single point with band energies (18 atoms, 32 k-points, bands at 2 k-points, spin-polarised): 1.9 min on 16 vCPUs (Intel Xeon)."]}}